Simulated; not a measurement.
{"fragment": "Al(acac)", "formula": "AlC5H7O2", "abbreviations": {"acac": "acetylacetonate, C5H7O2"}, "face": "Rh(111)", "about": "Part of a network of reactions for the thermal atomic layer deposition of Rh on itself. The slab was cut from the crystal at rev-vdW-DF2's lattice (a = 3.811 Å), and is 6.6 Å thick, with its lowest 50% of atoms held. In rev-vdW-DF2's tests of this slab with Cl, CO and an adatom, a finer k-mesh than the energies' moved an energy of adsorption by up to 0.01 eV (0.6%), a wider cell (where the site was the same) by 0.04 eV (2.1%), and more held layers by 0.06 eV (3.0%), where the percentages are of those energies' mean size. The clean slab has no moment in rev-vdW-DF2, but r²SCAN+rVV10 has a magnetic state that is 3 meV an atom lower, which isn't used.", "method": "Plane-wave PAW DFT. rev-vdW-DF2 made the structures and vibrations, from starts that learned potentials proposed, and r²SCAN+rVV10, optB88-vdW and RPBE are single points on those structures. optB88-vdW is close kin to rev-vdW-DF2, so their agreement shows little, and RPBE has no dispersion, so it binds large fragments too weakly. A star marks what is adsorbed. Each fragment is alone in its cell on a clean face, where a film that grows is crowded and rough. Energies are electronic, with no zero-point energy unless they say so. The slab is Rh64, with its lowest 32 atoms held, in a cell of 1.01 nm² by 25 Å, with a dipole correction. Its k-mesh is 2×2 shifted for structures and 3×3 shifted for energies, which are extrapolated from a Gaussian smearing of 0.2 eV. Each energy had a search for lower electronic states. rev-vdW-DF2's also tested for a magnet, and the other methods have spin only where it found one. Free molecules and solids were relaxed in rev-vdW-DF2 too, in cells and meshes of their own, and each method has one cutoff for them and the slab. Atoms count as bonded within 1.22 times the sum of their covalent radii plus 0.1 Å, and hollows of different stacking aren't told apart. Wavenumbers are with the slab held still, so by the reduced mass the stretch of a bond to one of its atoms is too low, by up to about half where that atom is much the lighter.", "search": "The learned potential PET-MAD relaxed 112 starts, which were made by docking it at random sites. It then tried 96 changes to the lowest. Another learned potential relaxed 144 more starts. DFT relaxed 5 of the proposed structures.", "known_errors": ["Against 9 binding energies of H, O and small molecules on Ru, Rh and Ir, derived from measurements, the mean absolute error was 0.33 eV (29% of the mean size) in rev-vdW-DF2, 0.49 (43%) in r²SCAN+rVV10, 0.33 (29%) in optB88-vdW and 0.29 (25%) in RPBE. In rev-vdW-DF2, all of them were too strong. RPBE's error is mostly that of NH₃ and two alkanes, which it binds too weakly or not at all. In rev-vdW-DF2, 7 differences between them of over 0.2 eV (0.61 on average) were 25% off, and 100% had the right sign. So rev-vdW-DF2 missed our pass mark (0.2 eV and 25%, with differences under 50% off and 85% right in sign). Trends between faces are barely tested. No measured case had a halogen, a precursor or a large ligand, or was on Mo or a compound.", "In all 26 whole reactions that were checked against tabulated enthalpies (of metal halides, carbonyls and RuO₄), all four methods put the way from the gaseous precursor to the film too far uphill, by a mean 1.6 to 1.9 eV a molecule (47% to 57% of the mean size). Their spread doesn't show this error, and how it's shared among the steps is unknown.", "A random 75 early fragments were searched again, about three times as hard and from another seed. In rev-vdW-DF2 that found a state over 0.1 eV lower (3% of a mean formation energy) in 6 of them, by at most 0.8 eV. The larger ones among them had had about 50 to 65 starts on PET-MAD, where later ones have 112."], "first_starts_that_became_something_else_on_PET-MAD": {"Al(CH3C(O)CC(CH3)O)* + H*": 7}, "formation_energy_eV": {"reaction": "Al(solid) + 5 CH4(g) + 2 H2O(g) → Al(acac)* + 8.5 H2(g)", "rev-vdW-DF2": 1.77, "r²SCAN+rVV10": 2.21, "optB88-vdW": 1.42, "RPBE": 3.68, "range": "2.26 eV, 100% of their mean size (0.79 eV without RPBE)", "signs": "agree"}, "in_rev-vdW-DF2": {"bonded": "Al to 3 Rh", "bonds_to_the_slab_Å": {"Al1–Rh(s)": [2.42, 2.54, 2.59]}, "own_bonds_Å": {"C2–C6": 1.49, "Al1–O7": 1.83, "C6–O7": 1.3, "C6–C8": 1.4, "C8–C10": 1.4, "C10–C11": 1.49, "Al1–O15": 1.83, "C10–O15": 1.3}, "bader_charge_e": 1.19, "bader_charges_e": {"Al1": 2.12, "C2": 0.01, "C6": 0.71, "O7": -1.3, "C8": -0.04, "C10": 0.71, "C11": 0.01, "O15": -1.3}, "work_function_eV": {"clean": 5.43, "with_it": 4.1}, "d_band_centre_of_the_bonded_atoms_when_clean_eV": -1.77, "largest_move_of_a_slab_atom_Å": 0.08, "wavenumbers_cm-1": "24 29 37 61 76 121 135 140 164 174 207 265 366 387 408 530 536 607 633 691 787 930 935 998 1006 1009 1014 1166 1284 1329 1344 1345 1404 1410 1423 1425 1503 1520 2901 2911 2994 2996 3056 3056 3121", "poses_and_their_eV_above_it_on_the_structures_mesh": [["Al to 3 Rh", 0.0], ["Al to 3 Rh; C to 1 Rh (×2); O to 1 Rh", 0.14]], "structure_Å": "Al1 0.00 0.00 1.97; C2 -3.30 -0.85 4.13; H3 -3.86 -1.04 3.19; H4 -3.06 -1.84 4.55; H5 -3.93 -0.29 4.82; C6 -2.05 -0.13 3.77; O7 -1.18 -0.83 3.09; C8 -1.84 1.21 4.10; H9 -2.62 1.74 4.64; C10 -0.65 1.90 3.82; C11 -0.44 3.31 4.23; H12 0.57 3.44 4.65; H13 -1.20 3.67 4.94; H14 -0.48 3.94 3.32; O15 0.33 1.36 3.15; Rh(s) -1.51 -0.79 0.01; Rh(s) 1.27 -0.80 0.07; Rh(s) -0.13 1.60 0.01"}, "run_times": ["a search for a fragment's poses with the learned potential PET-MAD (79 atoms): 612 s on 16 vCPUs (AMD EPYC).", "relaxations with a learned potential, and not DFT (79 atoms): 31 s on one shared H100.", "rev-vdW-DF2 relaxation of a slab, 6 runs (64 to 79 atoms): 27 to 929 s each on 16 vCPUs (AMD EPYC, Intel Xeon).", "rev-vdW-DF2 single point on a slab, with a search for lower electronic states, 3 runs (64 to 79 atoms): 18 to 279 s each on 16 vCPUs (AMD EPYC).", "r²SCAN+rVV10 single point on a slab, with a search for lower electronic states, 2 runs (64 to 79 atoms): 101 to 499 s each on 16 vCPUs (AMD EPYC, Intel Xeon).", "optB88-vdW single point on a slab, with a search for lower electronic states, 2 runs (64 to 79 atoms): 40 to 161 s each on 16 vCPUs (AMD EPYC, Intel Xeon).", "RPBE single point on a slab, with a search for lower electronic states, 2 runs (64 to 79 atoms): 29 to 106 s each on 16 vCPUs (AMD EPYC).", "rev-vdW-DF2 force constants of an adsorbate by finite differences in the DFT code, 3 runs (79 atoms): 504 to 1,684 s each on 16 vCPUs (AMD EPYC, Intel Xeon)."]}